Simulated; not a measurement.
{"material": "amorphous Zr₅₉Hf₄₁ oxide", "nominal_atomic_percent": {"Hf": 13.67, "O": 66.67, "Zr": 19.67}, "how_its_cells_were_made": "The learned potential PET-MAD-S 1.6 cooled 6 melts of about 102 atoms (starting temperature 4100 to 4400 K) at 90 to 290 K/ps, with its pressure corrected to DFT's, to 45% of their starting temperature, and then to 300 K in a few ps. VASP, in r²SCAN+rVV10 without spin, then relaxed each glass's atoms and volume at 0 K. Springs kept the hot anions from pairing. So fast a quench leaves more disorder than a real glass has, and the composition may really crystallise or unmix.", "cell": "Number 3 of 6. One cell's values scatter about the glass's.", "atoms_in_the_cell": {"Hf": 14, "O": 68, "Zr": 20}, "structure": {"method": "A learned potential's quench, last relaxed in r²SCAN+rVV10 by our DFT code.", "cubic_cell_side_angstrom": 10.723, "positions_angstrom": {"Hf": [[9.34, 7.49, 4.55], [4.04, 3.74, 5.2], [2.21, 3.4, 1.99], [3.7, 6.67, 6.82], [0.95, 9.26, 6.58], [1.01, 1.76, 6.96], [0.34, 10.29, 3.84], [4.13, 2.85, 10.14], [3.08, 1.02, 4.11], [10.39, 7.98, 1.1], [9.11, 2.06, 1.8], [9.52, 0.1, 9.69], [1.77, 6.77, 3.96], [4.04, 0.59, 7.25]], "O": [[0.08, 0.39, 5.82], [2.4, 2.24, 8.64], [2.13, 10.16, 4.88], [1.53, 1.06, 2.77], [5.17, 5.19, 6.27], [7.91, 3.64, 8.58], [4.87, 7.76, 5.36], [1.94, 7.44, 6.11], [2.43, 4.1, 10.49], [7.55, 0.56, 9.21], [3.68, 10.42, 2.63], [7.4, 7.65, 5.2], [2.21, 5.39, 2.4], [4.9, 4.93, 3.61], [5.72, 1.99, 0.68], [0.01, 6.84, 2.74], [7.59, 8.47, 7.74], [4.98, 1.19, 9.05], [3.86, 9.92, 10.66], [9.26, 8.75, 10.28], [6.24, 8.46, 10.47], [9.99, 7.51, 6.47], [4.87, 2.24, 3.84], [2.64, 1.81, 0.59], [2.76, 7.55, 8.52], [3.76, 6.64, 0.02], [5.83, 7.34, 2.65], [0.16, 6.38, 8.41], [9.39, 2.27, 10.51], [2.85, 2.02, 6.01], [5.28, 6.84, 8.2], [2.58, 3.11, 3.86], [8.12, 3.82, 1.5], [0.51, 0.42, 0.04], [7.33, 1.59, 3.0], [6.06, 9.9, 1.94], [9.16, 9.48, 4.34], [0.03, 3.57, 6.53], [5.26, 2.45, 6.51], [0.2, 3.41, 1.5], [10.33, 9.53, 8.16], [4.64, 9.37, 7.75], [6.42, 0.31, 6.86], [2.15, 10.58, 7.49], [8.17, 0.25, 0.84], [6.92, 3.76, 4.38], [6.62, 10.02, 4.44], [10.53, 1.49, 8.5], [9.21, 6.05, 0.83], [4.21, 3.82, 1.42], [9.57, 3.23, 3.67], [7.97, 2.14, 6.23], [2.46, 5.16, 7.72], [0.86, 9.32, 2.0], [3.32, 7.65, 3.05], [10.64, 5.58, 4.75], [7.8, 5.29, 6.37], [5.4, 3.84, 8.93], [7.89, 6.16, 9.4], [8.45, 8.24, 2.12], [1.08, 7.29, 0.05], [8.28, 5.84, 3.62], [6.18, 5.39, 1.15], [0.07, 4.32, 9.65], [4.53, 0.05, 5.28], [2.73, 5.38, 5.23], [9.7, 0.53, 2.8], [0.55, 8.38, 4.51]], "Zr": [[6.39, 1.38, 4.99], [8.92, 4.35, 10.2], [6.76, 2.02, 8.05], [6.16, 0.06, 0.1], [9.82, 4.99, 2.62], [4.35, 8.26, 9.54], [6.29, 9.04, 6.42], [8.83, 3.73, 5.46], [7.22, 7.11, 0.88], [6.11, 3.4, 2.34], [4.87, 9.03, 3.47], [1.88, 5.91, 9.63], [4.23, 6.03, 1.88], [0.73, 5.57, 6.67], [2.26, 10.57, 1.1], [6.55, 5.29, 8.04], [9.26, 7.76, 8.42], [7.94, 10.14, 2.82], [0.89, 2.47, 10.04], [6.45, 5.94, 4.67]]}}, "density": {"method": "The volume that VASP's r²SCAN+rVV10 gave after the learned potential's quench.", "known_error": "It was 4% from the measured density (root mean square) in 45 oxide glasses and dense films.", "g_per_cm3": 7.29}, "thermal_conductivity": {"method": "Calculated by the harmonic theory of Allen and Feldman, in r²SCAN+rVV10 without spin, by our plane-wave PAW DFT code. That relaxed the cell's atoms again at its volume, to 0.003 eV/Å, and found its force constants by perturbation theory, at 500 eV and Γ. They were interpolated to 4×4×4 wavevectors, with the long-ranged forces of the Born charges. A mode's diffusivity sums its couplings to the others by the heat flux, and we gave that sum's delta function a Gaussian's standard deviation of 1.1 meV, which is four spacings of the lower half of the modes. The modes have Bose–Einstein statistics, and the structure is frozen at every temperature. Anharmonicity, the long free paths of sound waves, any electrons' heat and a film's interfaces are left out.", "known_error": "It usually reads low, and it failed its check on films. For about 55 bulk oxide glasses at room temperature, it gave a median 0.8 of the measured value, and 0.65 to 1.1 for eight in ten. About a quarter of those were measured as diffusivities, which we multiplied by our own heat capacities. For 19 oxide and nitride films the median was 0.8 too, but that range was 0.5 to 1.6, and it predicted the changes between one laboratory's films no better than assuming none. In–Zn and In–Ga–Zn oxides read 0.45 to 0.75, and no oxide of Hf or Zr could be checked. Other temperatures are nearly unchecked, and the cold values can be much lower still, as Si₃N₄'s was at 100 K.", "at_300_k_w_per_m_k": 0.96, "along_x_y_and_z_at_300_k_w_per_m_k": [0.955, 0.955, 0.971], "by_temperature_w_per_m_k": {"100 K": 0.447, "150 K": 0.641, "200 K": 0.785, "250 K": 0.888, "300 K": 0.96, "400 K": 1.05, "500 K": 1.1, "600 K": 1.13}}, "dielectric_response": {"method": "Perturbation theory in r²SCAN+rVV10 by our DFT code, on a shifted 2×2×2 mesh, with the ions' part from the harmonic modes at Γ. One soft mode can dominate that part in a cell.", "known_error": "These weren't themselves checked against measurements. In 356 oxide cells both constants were a median 2% above those of a method in VASP, whose static constant erred by about 25% against measured oxides. That one was 1.6 to 1.8 times too high for five of nine films with much La or Zr, and only 0.4 to 0.6 of the four highest measured constants, those of Nb₂O₅, SrTa₂O₆, LaLuO₃ and a bismuth borate.", "electronic_dielectric_constant": 4.72, "static_dielectric_constant": 25.1, "mean_born_charges_e": {"Hf": 5.1, "O": -2.57, "Zr": 5.15}}, "notes_on_the_results": {"remarks": ["1 of the 6 melts showed Bragg peaks at first, and ended amorphous only when cooled again, faster."]}, "run_times": ["r²SCAN+rVV10 relaxation, perturbation theory with a field and Allen–Feldman sums in our DFT code (102 atoms): 736 s on 16 vCPUs (AMD EPYC)."]}